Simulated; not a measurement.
{"fragment": "BH2", "formula": "BH2", "covered_by": "acac*, 5 in the cell, or 3.1 a nm²", "abbreviations": {"acac": "acetylacetonate, C5H7O2"}, "face": "Ir(111)", "about": "Part of a network of reactions for the thermal atomic layer deposition of Ir on itself. The slab was cut from the crystal at rev-vdW-DF2's lattice (a = 3.859 Å), and is 11.1 Å thick, with its lowest 67% of atoms held. In rev-vdW-DF2's tests of this slab with Cl, CO and an adatom, a finer k-mesh than the energies' moved an energy of adsorption by up to 0.02 eV (1.0%), a wider cell (where the site was the same) by 0.05 eV (2.3%), and more held layers by 0.06 eV (2.9%), where the percentages are of those energies' mean size.", "method": "Plane-wave PAW DFT in our DFT code. rev-vdW-DF2 made the structures and vibrations, from starts that learned potentials proposed, and r²SCAN+rVV10, optB88-vdW and RPBE are single points on those structures. optB88-vdW is close kin to rev-vdW-DF2, so their agreement shows little. RPBE has no dispersion, so it binds large fragments too weakly, to the slab and to each other. A star marks what is adsorbed. Energies are electronic, with no zero-point energy unless they say so. PET-MAD ran with D3 dispersion. The slab is Ir150, with its lowest 100 atoms held, in a cell of 1.61 nm² by 30 Å, with a dipole correction. Its k-mesh is 2×2 shifted for structures and 3×3 shifted for energies, which are extrapolated from a Gaussian smearing of 0.2 eV. Each energy had a search for lower electronic states. rev-vdW-DF2's also tested for a magnet, and the other methods have spin only where it found one. In a bond or a structure the slab's atoms are marked (s) and the layer's (l), and z is from the slab's highest atom under the layer alone. Atoms count as bonded within 1.22 times the sum of their covalent radii plus 0.1 Å, and hollows of different stacking aren't told apart. Wavenumbers are with the slab held still, so by the reduced mass the stretch of a bond to one of its atoms is too low, by up to about half where that atom is much the lighter. The layer is held still too, so the stretch of a heavy atom's bond to one of its light atoms can be several times too low. The layer's copies are spectators, and whatever the equation names is added to them. Every structure has that same count, which stay whole on the slab but are arranged anew, and its energy is taken against the layer alone, as its own search arranged it, which needn't be the lowest way. What is added can squeeze the spectators into the rest of a small cell, which can cost more than on a wide face at this coverage. Only a metal atom that is added, bare or in a complex, may bond to spectators, and not if one of its ligands is their like. Any other bond to one counts as another species, and so as another step. Whether such a layer would form, or last at a process's temperature, isn't tested here.", "the_layer_alone_in_rev-vdW-DF2": {"copies_by_their_bonds": {"C to 1 Ir; O to 1 Ir (×2)": 3, "C to 1 Ir (×2); O to 1 Ir (×2)": 2}}, "known_errors": ["Against 9 binding energies of H, O and small molecules on Ru, Rh and Ir, derived from measurements, the mean absolute error was 0.33 eV (29% of the mean size) in rev-vdW-DF2, 0.49 (43%) in r²SCAN+rVV10, 0.33 (29%) in optB88-vdW and 0.29 (25%) in RPBE. In rev-vdW-DF2, all of them were too strong. RPBE's error is mostly that of NH₃ and two alkanes, which it binds too weakly or not at all. In rev-vdW-DF2, 7 differences between them of over 0.2 eV (0.61 on average) were 25% off, and 100% had the right sign. So rev-vdW-DF2 missed our pass mark (0.2 eV and 25%, with differences under 50% off and 85% right in sign). Trends between faces are barely tested. No measured case had a halogen, a precursor or a large ligand, or was on Mo or a compound.", "That check is of clean faces. Among spectators only two values were checked, water's binding among O on Ru and CO's barrier to burning among O on Rh (with 0.44 of a layer, against the measured 0.5), and the mean absolute error was 0.18 eV (20% of the mean size) in rev-vdW-DF2, 0.33 (37%) in r²SCAN+rVV10, 0.18 (21%) in optB88-vdW and 0.27 (30%) in RPBE. These are too few for a pass.", "A lower arrangement may exist. A fragment that is no step's reactant has seldom had such a start.", "Of 161 random states and tops on covered faces, a search twice as long from another seed found one lower by over 0.1 eV for 29 (18%), by 1.12 eV at most, and only a higher one for 25. It found one for 1 of the 2 that had none.", "In 14 random cases with no spin in the narrower cells, VASP's r²SCAN+rVV10 gave the saddles' heights over their two ends within 0.008 eV of this program's on average (1.0% of their mean size), and 0.04 eV at worst."], "search": "The learned potential PET-MAD relaxed 73 starts, and then 32 changes to the lowest. Some were set aside, as it broke up (29 starts); a spectator broke up (22 starts); it bonded to a spectator (8 starts). Another learned potential relaxed the lowest again. DFT relaxed 4 of the proposed structures.", "reaction": "BH3(g) → BH2* + 0.5 H2(g)", "its_energy_eV": {"covered": {"rev-vdW-DF2": -1.8, "r²SCAN+rVV10": -2.09, "optB88-vdW": -1.67, "RPBE": -1.14, "range": "0.95 eV, 57% of their mean size (0.42 eV without RPBE)", "signs": "agree"}, "clean": {"rev-vdW-DF2": -2.28, "r²SCAN+rVV10": -2.62, "optB88-vdW": -2.03, "RPBE": -1.75}}, "rise_from_the_clean_face_eV": {"rev-vdW-DF2": 0.48, "r²SCAN+rVV10": 0.53, "optB88-vdW": 0.35, "RPBE": 0.61, "range": "0.26 eV, 53% of their mean size (0.18 eV without RPBE)", "signs": "agree"}, "in_rev-vdW-DF2": {"bonded": "B to 3 Ir; H to 1 Ir", "bonded_on_the_clean_face": "B to 3 Ir; H to 1 Ir (×2)", "bonds_to_the_slab_Å": {"B1–Ir(s)": [2.1, 2.11, 2.19], "H3–Ir(s)": [1.64]}, "own_bonds_Å": {"B1–H2": 1.21, "B1–H3": 1.5}, "bader_charge_e": 0.13, "bader_charges_e": {"B1": 0.88, "H2": -0.57, "H3": -0.18}, "work_function_eV": {"the_layer_alone": 3.4, "with_it": 3.29}, "wavenumbers_cm-1": "348 362 472 578 586 701 990 2017 2507", "to_the_nearest_spectators_Å": ["H2–H(l) 1.89", "H3–C(l) 2.22", "B1–H(l) 2.95"], "structure_Å": "B1 0.00 0.00 1.32; H2 0.00 0.16 2.52; H3 -0.05 -1.49 1.52; Ir(s) 0.01 -1.66 -0.11; Ir(s) -1.35 0.75 -0.11; Ir(s) 1.38 0.66 -0.13; H(l) -0.04 1.98 3.03; C(l) 0.02 -3.46 2.55; H(l) 2.27 -0.43 3.16"}, "notes": ["Some of the clean face's values are from a cell of another width."], "doubts": ["Some of these results are doubtful; see the notes after them."], "notes_on_the_results": {"doubts": ["In rev-vdW-DF2 1 of 4 starts of BH2* didn't stay as they were. The lowest of those became BH* + H*, 0.19 eV above the given state, which may be short-lived."]}, "run_times": ["a search for a fragment's layers with the learned potential PET-MAD (276 atoms): 7,503 s on 16 vCPUs (AMD EPYC).", "anneals by molecular dynamics, and relaxations with a learned potential, and not DFT (220 atoms): 168 s on one shared H100.", "relaxations with a learned potential, and not DFT, 2 runs (220 to 223 atoms): 4 to 5 s each on one shared H100.", "rev-vdW-DF2 relaxation of a slab in our DFT code, 9 runs (220 to 223 atoms): 433 to 1,890 s each on 16 vCPUs (AMD EPYC, Intel Xeon).", "a run of our DFT code that needed more memory (220 atoms): 724 s on 32 vCPUs (AMD EPYC).", "rev-vdW-DF2 single point on a slab in our DFT code, with a search for lower electronic states (220 atoms): 925 s on 60 vCPUs (Intel Xeon).", "a search for a fragment's poses with the learned potential PET-MAD (153 atoms): 206 s on 16 vCPUs (Intel Xeon).", "a search for a fragment's poses among spectators with the learned potential PET-MAD (223 atoms): 2,866 s on 16 vCPUs (Intel Xeon).", "rev-vdW-DF2 single point on a slab in our DFT code, with a search for lower electronic states, 3 runs (220 to 223 atoms): 755 to 3,268 s each on 32 vCPUs (AMD EPYC, Intel Xeon).", "r²SCAN+rVV10 single point on a slab in our DFT code, with a search for lower electronic states, 3 runs (220 to 223 atoms): 408 to 1,144 s each on 32 vCPUs (AMD EPYC, Intel Xeon).", "optB88-vdW single point on a slab in our DFT code, with a search for lower electronic states, 3 runs (220 to 223 atoms): 161 to 316 s each on 32 vCPUs (AMD EPYC, Intel Xeon).", "RPBE single point on a slab in our DFT code, with a search for lower electronic states, 3 runs (220 to 223 atoms): 100 to 458 s each on 32 vCPUs (AMD EPYC, Intel Xeon).", "rev-vdW-DF2 single point on a slab in our DFT code, with a search for lower electronic states, 2 runs (220 atoms): 176 to 214 s each on 16 vCPUs (AMD EPYC, Intel Xeon).", "rev-vdW-DF2 force constants of an adsorbate by finite differences in our DFT code (223 atoms): 3,559 s on 16 vCPUs (Intel Xeon)."]}